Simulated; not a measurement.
{"formula": "Sr6CaSn(BO3)6", "space_group": "R-3", "property": "dielectric response", "method": {"name": "r²SCAN perturbation theory, at 0 K", "program": "dft", "known_error": "In our tests against measurements, in r²SCAN, electronic permittivities of main-group and closed-shell compounds were typically 4% too high (65 crystals), and static ones under 20 were 4% off (85, mostly measured at room temperature)."}, "notes": ["The indices and the reflectance, at normal incidence, hold well below the gap and above the vibrations, and the polarisability is by Clausius and Mossotti's relation. A single permittivity is a mean over directions, and the single index and the reflectance follow from the mean electronic permittivity. The principal indices are listed lowest first, and the birefringence is their spread.", "Tensors have x along a and y in the plane of a and b, and a Born tensor is that of the atom at its site's listed position, with a row for each direction of the field. An element's sites are numbered in the structure's order.", "The listed frequencies are harmonic, at Γ and transverse, with each degenerate set given once. Stability away from Γ wasn't calculated.", "The values leave out spin–orbit coupling.", "The remaining notes are on the crystal's structure and ground state.", "The gap in r²SCAN is typically 20 to 30% too narrow, by our tests."], "structure": {"cell": {"a": 12.309, "c": 9.203}, "sites": [["Sr", "18f", 0.034, 0.466, 0.3078], ["Ca", "3a", 0, 0, 0], ["Sn", "3b", 0, 0, 0.5], ["B", "18f", 0.0575, 0.1929, 0.2402], ["O", "18f", 0.0091, 0.2636, 0.188], ["O", "18f", 0.031, 0.8675, 0.1598], ["O", "18f", 0.0362, 0.1587, 0.388]], "relaxed_in": "r²SCAN", "starting_structure": "a calculated one from the Materials Cloud three-dimensional crystals database, as copied in the data set Massive Atomic Diversity"}, "values": {"static_permittivity": 10.7, "electronic_permittivity": 3.01, "ionic_permittivity": 7.7, "refractive_index": 1.73, "principal_refractive_indices": [1.73, 1.73, 1.74], "birefringence": 0.009, "reflectance_below_the_gap": 0.072, "electronic_polarisability_Å3_per_formula_unit": 38.5, "static_permittivity_tensor": [[10.8, 0, 0], [0, 10.8, 0], [0, 0, 10.6]], "electronic_permittivity_tensor": [[2.99, 0, 0], [0, 2.99, 0], [0, 0, 3.03]], "born_charges_e": [{"site": "Sr", "mean": 2.5, "tensor": [[2.53, 0.2, 0.09], [0.15, 2.55, 0.01], [0.14, -0.06, 2.41]]}, {"site": "Ca", "mean": 2.39, "tensor": [[2.22, -0.11, 0], [0.11, 2.22, 0], [0, 0, 2.72]]}, {"site": "Sn", "mean": 3.99, "tensor": [[3.9, -0.05, 0], [0.05, 3.9, 0], [0, 0, 4.18]]}, {"site": "B", "mean": 2.04, "tensor": [[2.22, -0.76, -0.17], [-0.71, 1.34, -0.77], [-0.31, -0.46, 2.55]]}, {"site": "O1", "mean": -1.88, "tensor": [[-2.1, 0.42, -0.26], [0.55, -1.83, 0.35], [-0.28, 0.27, -1.71]]}, {"site": "O2", "mean": -1.84, "tensor": [[-1.89, -0.19, -0.14], [-0.29, -1.77, -0.26], [-0.22, -0.22, -1.86]]}, {"site": "O3", "mean": -1.88, "tensor": [[-1.47, 0.11, -0.05], [0.03, -1.62, 0.63], [0.01, 0.48, -2.54]]}], "infrared_active_frequencies_cm-1": [85, 89, 116, 124, 144, 150, 182, 187, 194, 208, 219, 231, 236, 261, 278, 292, 314, 329, 373, 374, 583, 586, 623, 639, 733, 740, 927, 940, 1176, 1218, 1317, 1347], "permittivity_that_each_adds": [1.31, 0.24, 0.86, 0.45, 0.01, 0.21, 0.02, 0.98, 0.73, 0.03, 0.36, 0.19, 0.36, 0.52, 0.31, 0.25, 0.05, 0.0, 0.1, 0.18, 0.02, 0.0, 0.0, 0.01, 0.09, 0.01, 0.01, 0.0, 0.19, 0.05, 0.15, 0.0], "other_optical_frequencies_cm-1": [94, 95, 99, 133, 140, 146, 168, 181, 201, 209, 234, 244, 267, 274, 289, 321, 357, 360, 582, 583, 623, 627, 750, 754, 930, 949, 1165, 1269, 1331, 1334], "highest_polar_longitudinal_frequency_cm-1": 1373}, "ground_state": {"method": "r²SCAN", "program": "dft", "energy_above_hull_meV_per_atom": 0, "magnetic_order": "none"}, "notes_on_the_results": {"notes": ["Of the 7.70 that the ions add to the mean permittivity, 1.31 comes from the vibration at 85 cm⁻¹ (kinetic energy 79% Sr and 11% O), 0.98 from that at 187 cm⁻¹ (58% O, 20% Sr and 10% B) and 0.86 from that at 116 cm⁻¹ (46% O, 31% Sr and 14% Sn). The polar vibrations' mean frequency, weighted by what each adds and taken over inverse squares, is 139 cm⁻¹.", "The lowest optical vibration's kinetic energy is 79% Sr and 11% O, and the highest one's 73% B and 27% O.", "The structure's symmetry forbids piezoelectricity."]}, "run_times": {"this_property": ["r²SCAN DFPT Γ-point phonons, permittivity and Born charges with their ground state (32 atoms, 3×3×3 k-mesh, further k-points of its own for the field's response): 58 s on 16 vCPUs (AMD EPYC)."]}}